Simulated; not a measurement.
{"formula": "Rh2NiSi", "space_group": "Fm-3m", "property": "plasma frequency and Fermi velocity", "method": {"name": "r²SCAN", "program": "The DFT code and BoltzTraP2 26.3.1", "known_error": "In our tests on 28 metals, its plasma frequencies missed the measured ones by 13% in the median and were mostly too high, most of all in the magnets Fe and FeSn, at 1.7 and 2.6 times the measured."}, "notes": ["BoltzTraP2 interpolated the bands from 765 irreducible k-points. The sums over the Fermi surface are at 300 K, without spin–orbit coupling, averaged over magnetic domains. The plasma frequency is Drude's, unscreened. All electrons are taken to have one mean free path λ, which isn't calculated. Correlations that make electrons heavier are left out.", "These are the figures of the magnetic order that is given, and can change much with that order.", "The remaining notes are on the crystal's structure and ground state.", "r²SCAN can give a metal moments that are too large, or that the real one lacks, and can choose the wrong order."], "caution": "The crystal's structure or ground state is in some doubt; see the notes after the results.", "structure": {"cell": {"a": 5.837}, "sites": [["Rh", "8c", 0.25, 0.25, 0.25], ["Ni", "4a", 0, 0, 0], ["Si", "4b", 0.5, 0.5, 0.5]], "relaxed_in": "r²SCAN", "starting_structure": "a calculated one from the Alexandria database"}, "values": {"plasma_frequency_eV": 1.9, "rms_fermi_velocity_1e5_m_per_s": 1.77, "resistivity_times_mean_free_path_1e-16_ohm_m2": 27.9}, "ground_state": {"method": "r²SCAN", "program": "dft", "energy_above_hull_meV_per_atom": 56, "magnetic_order": "antiferromagnetic"}, "notes_on_the_results": {"notes": ["On their own k-mesh, these sums have 0.54 states per eV and atom at the Fermi level.", "The remaining notes are on the crystal's structure and ground state.", "In its magnetic order, a distortion strains the crystal by up to 1.0% and shifts atoms by up to 0.07 Å, which is averaged out in the structure that is given."]}, "run_times": {"this_property": ["r²SCAN single point with band energies, 8 runs (16 atoms, 1,024 k-points, spin-polarised): from 21 s (bands at 49 k-points) to 2.2 min (bands at 320 k-points) on 16 vCPUs, summing to 7.7 min.", "BoltzTraP2, band interpolation and Boltzmann transport, 4 runs (16 atoms): from 8 s (22 bands, 49 irreducible k-points) to 14 s (24 bands, 765 irreducible k-points) on 4 vCPUs (Intel Xeon), summing to 39 s.", "Together these used 2.1 vCPU-hours."]}}